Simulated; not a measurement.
{"formula": "Cs2MgSnBr6", "space_group": "Fm-3m", "property": "relaxed structure and formation energy", "method": {"name": "r²SCAN+rVV10", "program": "dft"}, "notes": ["A learned potential took the relaxation's first steps, and DFT finished it. No distortion of lower symmetry was looked for, except any that an order of spins or orbitals brings, so the crystal may be unstable against one.", "The values with spin–orbit coupling rest on a further run, with no atom moved. All the others leave it out.", "The hull is built from a list of measured and predicted phases of these elements, in the same method. Most of those were relaxed by a learned potential and then loosely by DFT, which in a few left the potential's cell as it was.", "The formation energy is relative to bcc Cs, hcp Mg, grey Sn and solid Br₂.", "Our list of phases has no other structure of this formula, so none was compared.", "The gap of a halide in r²SCAN+rVV10 is typically 25 to 35% too narrow, by our tests."], "structure": {"cell": {"a": 11.13}, "sites": [["Cs", "8c", 0.25, 0.25, 0.25], ["Mg", "4a", 0, 0, 0], ["Sn", "4b", 0.5, 0.5, 0.5], ["Br", "24e", 0.2387, 0, 0]], "relaxed_in": "r²SCAN+rVV10", "before_relaxation": {"source": "a calculated one from the Alexandria database", "space_group": "Fm-3m", "cell": {"a": 11.346}, "sites": [["Cs", "8c", 0.25, 0.25, 0.25], ["Mg", "4a", 0, 0, 0], ["Sn", "4b", 0.5, 0.5, 0.5], ["Br", "24e", 0.2387, 0, 0]]}}, "values": {"formation_energy_eV_per_atom": -1.61, "energy_above_hull_meV_per_atom": 23, "cohesive_energy_eV_per_atom": 3.18, "band_gap_eV": 2.69, "gap_is_direct": false, "least_direct_gap_eV": 3.09, "density_g_per_cm3": 4.28, "volume_Å3_per_atom": 34.47, "magnetic_order": "none", "formation_energy_with_spin_orbit_eV_per_atom": -1.604, "band_gap_with_spin_orbit_eV": 2.65, "least_direct_gap_with_spin_orbit_eV": 3.04, "dimensions_of_bonding": 3, "is_polar": false, "nearest_neighbours_Å": {"Mg–Br": 2.66, "Sn–Br": 2.91, "Cs–Br": 3.94}, "neighbours": {"Cs": "12 Br at 3.94 Å [CsBr₁₂ cuboctahedron]", "Mg": "6 Br at 2.66 Å [MgBr₆ octahedron]", "Sn": "6 Br at 2.91 Å [SnBr₆ octahedron]", "Br": "1 Mg at 2.66 Å, 1 Sn at 2.91 Å and 4 Cs at 3.94 Å"}, "lowest_mixture_of_other_formulas": [{"formula": "CsMgBr3", "space_group": "P6_3/mmc", "share_of_atoms": 0.5, "formation_energy_eV_per_atom": -1.908, "structure_is_from": "the Materials Project"}, {"formula": "CsSn2Br5", "space_group": "I4/mcm", "share_of_atoms": 0.343, "formation_energy_eV_per_atom": -1.18, "structure_is_from": "the Materials Project"}, {"formula": "Cs4SnBr6", "space_group": "R-3c", "share_of_atoms": 0.157, "formation_energy_eV_per_atom": -1.741, "structure_is_by_analogy": true}], "energy_above_that_mixture_meV_per_atom": 23}, "notes_on_the_results": {"notes": ["Through its 6 Br, Mg shares corners with 6 Sn. Through its 6 Br, Sn shares corners with 6 Mg. That count leaves out Cs.", "No moments survive from a start with parallel spins.", "The band gap is indirect, from W to L. The least direct gap lies at L."], "on_the_method": {"known_error": "On compounds with a large volume per atom in our tests, it missed measured formation enthalpies by 0.06 eV per atom and volumes by 1.7% on average. Its competing phases and elements may have used any of our builds. Put on one zero, their energies agreed within 0.13 meV per atom in nine of ten, but about one magnetic run in fifty ended in another state."}}, "run_times": {"relaxation_and_ground_state": ["The learned potential PET-MAD, first guess at the structure, which DFT may not use (10 atoms): 12 s on 4 vCPUs (AMD EPYC).", "r²SCAN+rVV10 single point, 3 runs (10 atoms): from 8 s (16 k-points) to 11 s (3×3×3 k-mesh, spin-polarised) on 4 vCPUs (Intel Xeon), summing to 28 s.", "r²SCAN+rVV10 relaxation (10 atoms, 3×3×3 k-mesh, 5 steps): 16 s on 4 vCPUs (Intel Xeon).", "r²SCAN+rVV10 single point with band energies, 2 runs (10 atoms, 3×3×3 k-mesh): 9 s (bands at 13 k-points) and 10 s (bands at 22 k-points) on 4 vCPUs (Intel Xeon).", "r²SCAN+rVV10+SOC single point with band energies (10 atoms, 16 k-points, bands at 9 k-points): 9 s on 16 vCPUs (Intel Xeon).", "Together these used 7.4 vCPU-minutes."]}}